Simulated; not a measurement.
{"formula": "ErMg2", "space_group": "P6_3/mmc", "property": "electric field gradients and quadrupole couplings", "method": {"name": "r²SCAN", "program": "our DFT code", "known_error": "In our tests on 74 crystals, 83 quadrupole couplings of various elements lay typically 10% from the measured ones, and within 25% four times in five, though small ones can be far off."}, "notes": ["The gradients are for atoms at rest. Vzz is the tensor's principal value of largest size. A coupling is the size of eQVzz/h, for the isotope's tabulated quadrupole moment Q (Stone, IAEA, INDC(NDS)-0833, 2021). A site's number counts its element's sites in the structure's order.", "In our tests on five metals of lanthanides with 4f in the core, each relaxed in both codes, our DFT code's and VASP's gradients at atoms other than the lanthanide and Pt differed by up to a quarter, and small ones and their asymmetries by more.", "Any hyperfine field from the 4f moments of Er is left out.", "The remaining notes are on the crystal's structure and ground state.", "Er is calculated as trivalent, with its 4f electrons held in the core, so their moment and levels are left out. Its PAW file is pslibrary's, regenerated with an added f projector that was set by agreement with VASP."], "caution": "Some of these results are doubtful; see the notes after them.", "structure": {"cell": {"a": 5.997, "c": 9.763}, "sites": [["Er", "4f", "1/3", "2/3", 0.0638], ["Mg", "2a", 0, 0, 0], ["Mg", "6h", 0.829, 0.658, 0.25]], "relaxed_in": "r²SCAN", "starting_structure": "a measured one from the Crystallography Open Database"}, "values": {"sites": {"Er": {"Vzz_1e21_V_per_m2": null}, "Mg1": {"Vzz_1e21_V_per_m2": 0.41, "asymmetry": 0.0, "Vzz_axis": "along c", "isotope": "25Mg", "quadrupole_coupling_size_MHz": 1.99, "highest_NQR_line_MHz": 0.596}, "Mg2": {"Vzz_1e21_V_per_m2": 0.64, "asymmetry": 0.0, "Vzz_axis": "at right angles to c", "isotope": "25Mg", "quadrupole_coupling_size_MHz": 3.09, "highest_NQR_line_MHz": 0.926}}}, "ground_state": {"method": "r²SCAN", "program": "our DFT code", "energy_above_hull_meV_per_atom": 0, "magnetic_order_without_4f_moments": "none"}, "notes_on_the_results": {"notes": ["In 10²¹ V/m², Vzz comes out as +0.1 (asymmetry 0.00) at Er. That isn't given as a value, since the 4f electrons are frozen as a round shell, which leaves out their own gradient.", "At Mg1, a coarser mesh of k-points changes the gradient by 6%."]}, "run_times": {"this_property": ["Our DFT code, r²SCAN single point with electric field gradients (12 atoms, 847 k-points): 26 s on 16 vCPUs (Intel Xeon).", "Our DFT code, r²SCAN single point with electric field gradients (12 atoms, 405 k-points): 16 s on 4 vCPUs (AMD EPYC).", "Together these used 8.0 vCPU-minutes."]}}